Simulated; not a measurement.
{"formula": "TiCoPtZn", "space_group": "F-43m", "property": "surface energy and work function", "of": {"face": "(1 0 0)", "terminations": ["CoPt, with TiZn at 1.51 Å beneath it as cut", "TiZn, with CoPt at 1.51 Å beneath it as cut"]}, "method": {"name": "r²SCAN on a slab", "program": "dft", "known_error": "In our r²SCAN tests on four faces of Fe and Ni, work functions were 0.25 to 1.0 eV too low, and Fe's mean surface energy matched measurement; other magnets' are untested."}, "notes": ["The slab was started in the crystal's magnetic order, and no other was tried at the face.", "The surface stress is rough: in our test on one face of a metal, it went from 0.8 to 1.9 N/m with the mesh and the thickness.", "The moments are sizes, for each element's outermost atoms, however deep those lie. Each is within a sphere whose radius is about 0.4 of its atom's shortest bond, so a change in that bond at the face changes the value by that alone.", "The cut breaks 11.0 Co–Pt (3.02 Å), 11.0 Co–Zn (2.61 Å), 11.0 Pt–Zn (2.61 Å), 11.0 Ti–Co (2.61 Å), 11.0 Ti–Pt (2.61 Å) and 11.0 Ti–Zn (3.02 Å) bonds per nm², for the two new faces together.", "The slab's two sides differ, so its energy and stress are their means, and any pair of numbers is in the order of the terminations.", "The slab is bare and stoichiometric. A learned potential (PET-OMat) chose its cut and starting positions, from which r²SCAN relaxed it, with its middle held. A reconstruction may have been missed, and no other thickness was tried.", "The values leave out spin–orbit coupling.", "The remaining notes are on the crystal's structure and ground state.", "r²SCAN can give a metal moments that are too large, or that the real one lacks, and can choose the wrong order."], "caution": "The crystal's structure or ground state is in some doubt; see the notes after the results.", "structure": {"cell": {"a": 6.035}, "sites": [["Ti", "4a", 0, 0, 0], ["Co", "4c", 0.25, 0.25, 0.25], ["Pt", "4d", 0.75, 0.75, 0.75], ["Zn", "4b", 0.5, 0.5, 0.5]], "relaxed_in": "r²SCAN", "starting_structure": "a calculated one from the Alexandria database", "slab": {"atoms": 16, "thickness_A": 12.1, "surface_cell": {"a": 4.27, "b": 4.27, "gamma": 90.0}}}, "values": {"mean_surface_energy_J_per_m2": 2.49, "work_function_eV": [4.58, 3.72], "mean_tensile_surface_stress_averaged_over_directions_N_per_m": 2.8, "outer_atoms_move_out_from_slab_middle_A": [{"Co": -0.05, "Pt": -0.05}, {"Ti": -0.09, "Zn": -0.01}], "moment_within_spheres_of_topmost_atoms_μB": [{"Co": 1.87}, {"Co": 1.54}], "their_moment_within_spheres_in_the_crystal_μB": [{"Co": 1.59}, {"Co": 1.59}]}, "ground_state": {"method": "r²SCAN", "program": "dft", "energy_above_hull_meV_per_atom": 0, "magnetic_order": "antiferromagnetic"}, "notes_on_the_results": {"notes": ["Another cut of this face gives 2.51 J/m².", "Another cut of this face gives 2.6 J/m².", "The remaining notes are on the crystal's structure and ground state.", "The crystal's relaxation moved far from the starting structure.", "The crystal's relaxation began in space group I-4m2 with 4 atoms in the primitive cell, and ended within 0.03 Å of the higher symmetry of space group F-43m."]}, "run_times": {"this_property": ["The learned potential PET-OMat, first guess at the structure, which DFT may not use (8 atoms): 16 s on 4 vCPUs (Intel Xeon).", "The learned potential PET-OMat, screening and relaxations of candidate slabs, 3 runs (at most 96 atoms): from 22 s (1 face) to 99 s (8 faces) on 16 vCPUs (AMD EPYC), summing to 3.0 min.", "r²SCAN relaxation in a fixed cell, 6 runs (spin-polarised, cell with vacuum): from 75 s (16 atoms, 81 k-points, 5 steps) to 3.8 min (24 atoms, 45 k-points, 5 steps) on 16 vCPUs (Intel Xeon), summing to 14 min.", "r²SCAN single point, 10 runs (spin-polarised): from 41 s (8 atoms, 1,859 k-points) to 5.3 min (24 atoms, 104 k-points, cell with vacuum) on 16 vCPUs (Intel Xeon), summing to 24 min.", "Together these used 11 vCPU-hours.", "These runs were for 6 cuts of its faces together."]}}